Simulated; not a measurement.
{"formula": "SnGe3O8", "space_group": "Immm", "property": "Bader charges", "method": {"name": "r²SCAN, with Bader's analysis of the density", "program": "our DFT code", "known_error": "In our tests on over 100 crystals, our DFT code's and VASP's mean charges of an element differed by 0.01 e in the median, and by about 0.3 e at most, in perchlorates, where our DFT code's match a calculation with all the electrons."}, "notes": ["A Bader charge is not an oxidation state: in a salt it's usually smaller, and in an alloy it also counts how the atoms share the space.", "Our own script averages the atoms' charges, and gives any maximum of the density on a bond between two like atoms of a non-metal or metalloid to those atoms.", "The values leave out spin–orbit coupling.", "The remaining notes are on the crystal's structure and ground state.", "The gap of an oxide of Zn, Cd, In or tetravalent Sn in r²SCAN is often half the real one."], "values": {"mean_charges_e": {"Sn": 2.66, "Ge": 2.57, "O": -1.3}, "mean_basin_volumes_Å3": {"Sn": 9.3, "Ge": 6.2, "O": 11.5}}, "structure": {"cell": {"a": 5.914, "b": 6.322, "c": 6.424}, "sites": [["Sn", "2a", 0, 0, 0], ["Ge", "2b", 0, 0.5, 0.5], ["Ge", "4f", 0.2527, 0.5, 0], ["O", "4i", 0, 0, 0.3144], ["O", "4j", 0.5, 0, 0.3107], ["O", "8n", 0.2667, 0.1998, 0]], "relaxed_in": "r²SCAN", "starting_structure": "an ordered model of a disordered alloy, made by putting other elements into a structure from the Materials Project or the Crystallography Open Database and relaxing it with the learned potential PET-OMat"}, "ground_state": {"method": "r²SCAN", "program": "our DFT code", "energy_above_hull_meV_per_atom": 42, "magnetic_order": "none"}, "run_times": {"this_property": ["Our DFT code, r²SCAN single point with Bader charges (12 atoms, 7×7×7 k-mesh): 18 s on 4 vCPUs (AMD EPYC)."]}}